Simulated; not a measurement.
{"formula": "FeRuP2", "space_group": "Pmc2_1", "property": "magnetic ground state among collinear orders", "method": {"name": "r²SCAN", "program": "dft", "known_error": "On metals of V to Ni other than oxides and halides in our tests, it told rightly whether a magnet has a net moment or is an antiferromagnet in 82 of 96, made strong magnets' net moments 14% too large on average, and gave moments to 13 of 22 that have no magnetic order. Its competing phases and elements may have used any of our builds. Put on one zero, their energies agreed within 0.13 meV per atom in nine of ten, but about one magnetic run in fifty ended in another state."}, "notes": ["The moments are spins alone, and a site's is that within a sphere whose radius is about 0.4 of its atom's shortest bond.", "r²SCAN puts the magnetic metals Cr, Fe and Co too low in energy beside many of their compounds, so one that has been made can seem unstable, most of all where that element is among its competing phases.", "Plain r²SCAN's moments in the antiferromagnetic metals that we tested were about right where the measured ones are large, but 1 to 2 μB too high where those are about 2 μB or less. Plain r²SCAN also gives moments, small or large, to many metals that have no magnetic order."], "caution": "Some of these results are doubtful; see the notes after them.", "structure": {"cell": {"a": 3.112, "b": 5.959, "c": 5.34}, "sites": [["Fe", "2a", 0, 0.0335, 0], ["Ru", "2b", 0.5, 0.4397, 0.0051], ["P", "2a", 0, 0.3046, 0.6925], ["P", "2b", 0.5, 0.1709, 0.3125]], "relaxed_in": "r²SCAN", "starting_structure": "a calculated one from the Open Quantum Materials Database"}, "values": {"magnetic_order": "antiferromagnetic", "kind_of_order_is_decided_in_this_method": true, "net_moment_μB_per_formula_unit": 0.0, "site_moments_μB": {"Fe": [0.94, -0.94], "Ru": [0.32, -0.32]}, "list_of_orders": [{"order": "the ground state's order (spins opposed in all of the Fe–Fe pairs at 2.69 Å, all of the Ru–Ru pairs at 2.76 Å and all of the Fe–Ru pairs at 2.87 Å)", "energy_meV_per_magnetic_atom": -15.7}, {"order": "spins opposed in all of the Fe–Fe pairs at 2.69 Å, none of the Ru–Ru pairs at 2.76 Å and all of the Fe–Ru pairs at 2.87 Å (0.2 μB on Ru)", "energy_meV_per_magnetic_atom": -13.7}, {"order": "spins opposed in all of the Fe–Fe pairs at 2.69 Å, none of the Ru–Ru pairs at 2.76 Å and none of the Fe–Ru pairs at 2.87 Å", "energy_meV_per_magnetic_atom": -13.0}, {"order": "Fe opposed to Ru (spins opposed in none of the Fe–Fe pairs at 2.69 Å, none of the Ru–Ru pairs at 2.76 Å and all of the Fe–Ru pairs at 2.87 Å) (0.5 μB on Fe)", "energy_meV_per_magnetic_atom": 0}]}, "ground_state": {"method": "r²SCAN", "program": "dft", "energy_above_hull_meV_per_atom": 27}, "notes_on_the_results": {"notes": ["By their coarse meshes of k-points, the list's energies can be several meV off.", "Spins are opposed in all of the Fe–Fe pairs at 2.70 Å and in none at 3.11 Å. The spins form alternating (001) layers, 2.7 Å apart.", "This is the lowest state found from 26 collinear starts. The list's distances and energies, per Fe, are from rougher runs with fewer k-points, on the structure relaxed from parallel spins. With the two compared states relaxed and with the full k-points, this state lies 17.1 meV per Fe below the state that parallel spins led to. Some spins of a parallel start turned over by themselves, so there is no relaxed parallel state to compare with. The list leaves out further states, from −11.8 up."]}}